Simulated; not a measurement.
{"property": "hyperfine couplings of a paramagnetic defect, as ESR and ENDOR would see them", "host": "wurtzite GaN", "formula": "GaN", "defect": "O on a site of N next to a vacancy of Ga", "symbol": "O_N–v_Ga", "charge": 1, "spin_S": "3/2", "method": "Every coupling is calculated by DFT, and not measured, in the plane-wave PAW program VASP 6.6.1 (a patched build), with the tensors as in Szász, Hornos, Marsman and Gali (Phys. Rev. B 88, 075202). Each is under its method's name: the screened hybrid HSE06; DD-PBE0, an unscreened hybrid with a share of 1/ε∞ = 0.184 of exact exchange (with ε∞ from r²SCAN in our DFT code); the meta-GGA r²SCAN; or the GGA PBEsol. With less exact exchange a trapped carrier tends to spread further. The cell has 156 sites, on r²SCAN's lattice from our DFT code, with the Γ point alone, a cutoff of 405 eV and the PAW files Ga_d_GW, N and O. The starting structure and the spin came from an earlier search over sites, shapes and spins, in r²SCAN and HSE06 in our DFT code. HSE06 relaxed it at that spin, aiming at forces under 0.05 eV/Å. Each method was then made self-consistent at that one structure and spin, from HSE06's orbitals. To show the one k-point's error, which is probably smaller in the hybrids, PBEsol was also run on a 2×2×2 Monkhorst–Pack mesh. The contact term includes VASP's perturbative term for the core's polarisation at N and O, which VASP finds with a GGA's potential in every method. It leaves out the frozen core's polarisation at Ga. No zero-field splitting is given, since this method can't give one for spins on heavier atoms or on separate anions. The calculation is scalar-relativistic, with no spin–orbit coupling, and so has no g shift and no orbital term. It has no vibrations either. Nuclear spins, moments and abundances are from EasySpin's table, after Stone (IAEA INDC(NDS)-0658 and 0650).", "lab_check": "For nuclei other than transition-metal guests' own, the method passed its check against 73 measured couplings of 45 centres: HSE06's median error in a coupling's size was 7%, with 65 within 30%. DD-PBE0's was 7%, r²SCAN's 10% and PBEsol's 19%. HSE06's median error in 16 measured quadrupole couplings' sizes was 8%, and 58 of 71 centres had the point group of their source's model. Signs weren't checked, and many of the measured values were read from abstracts or from others' tables. Another 8 measured centres have no finished calculation.", "known_error": "In tests in HSE06 on a few centres, the largest coupling of the atom with the most spin changed by up to 7% in a cell twice as large (5 centres, in SiC, AlN, Si₃N₄ and HfO₂), by up to 3% with a higher cutoff and finer grids (9 centres), and by under 1% when relaxed further (10). In the first two of those tests, weaker couplings changed by up to 11% and 6%. All of those were at the Γ point. For five more centres in smaller cells of InGaZnO₄, In₂O₃ and ZnO, three of them at a mean-value point, the higher cutoff and finer grids changed none by over 4%. In narrower gaps the spin reaches further, and the errors are larger: for Se⁺ in Si, in PBEsol, 512 sites on a mesh changed the nearest Si's coupling by about 20%, and a weaker one by over a factor of two. Each PAW file was tested on a few small radicals or free ions, against all-electron X2C in PySCF in the same functional, with the coupling's operator by our own code. Each isotope below has VASP's error in a for the worst test with s-like spin, and for the worst with pure p or d spin, whose a comes from polarisation alone, where there was such a test. Those errors are percentages of the all-electron HSE06 value, and a positive one lies on the side away from zero. With p or d spin, much of r²SCAN's and PBEsol's difference from HSE06 in a is this error in the core's treatment, so b and the atoms' spins compare the functionals more fairly. The field gradients weren't tested in that way. Quadrupole couplings of B, Zn, Ga, Ge and In may be somewhat off. Searching 61 defects again, with three times the random moves, found a lower state at 7 of their 183 stable charges (4%).", "definitions": "Couplings are for H = S·A·I, with the state's whole spin S, and include the sign of the isotope's magnetic moment. The isotropic part a is the contact term. The axial part b is half of the dipolar principal value of largest size, so an axial tensor has a + 2b along its axis and a − b across it. At g = 2, 28.0 MHz splits a line by 1 mT. Vzz is the electric field gradient's principal value of largest size, and η is |Vxx − Vyy|/|Vzz|. In the methods other than HSE06, b and Vzz are from the principal values whose axes lie nearest to HSE06's. An atom's spin is the net spin, in electrons, of all the space that is nearer to it than to any other atom, so a vacancy's is shared among its neighbours. The parts by angular momentum are those within its PAW sphere, which misses much of a diffuse orbital and can take in some of a neighbour's. Places are in Å from the defect's middle. They and the axes are in the Cartesian frame of the primitive cell below. A small v is a vacancy.", "notes": ["The search's lowest state has opposed spins, whose couplings one determinant can't give, so the state with those spins parallel is given by our choice.", "Another state, with Sz = 1/2, was relaxed too, and in HSE06 lies 0.02 eV below this one, which is too close to tell which is the ground state. That one has opposed spins, and so is a mixture of spin states, whose own energies usually lie further apart."], "structure_in_HSE06": {"in_words": "One O lies on a 4-fold site of N, with 3 Ga at 1.91 to 1.92 Å. A 4-fold site of Ga is empty, 2.16 Å from the O.", "atoms_as_element_x_y_z_spin": ["O -0.88 -0.51 -0.35 0.01", "Ga -2.34 0.51 0.35 0.00", "Ga -0.73 -2.28 0.35 0.00", "Ga -0.72 -0.42 -2.26 0.00", "N 2.70 -0.53 -0.37 0.88", "N 0.89 2.60 -0.37 0.88", "N 0.89 0.51 2.57 0.87"]}, "spin_on_all_atoms_by_element": {"HSE06": {"Ga": -0.03, "N": 3.02, "O": 0.01}, "DD-PBE0": {"Ga": -0.02, "N": 3.0, "O": 0.02}, "r²SCAN": {"Ga": -0.04, "N": 3.03, "O": 0.02}, "PBEsol": {"Ga": 0.01, "N": 2.96, "O": 0.02}, "PBEsol on the mesh": {"Ga": 0.02, "N": 2.96, "O": 0.03}}, "isotopes": {"¹⁷O": {"I": "5/2", "γ/2π_MHz/T": -5.774, "Q_barn": -0.0256, "natural_abundance_percent": 0.038, "tests_on_radicals": {"with s-like spin": {"all_electron_a_in_HSE06_MHz": -275, "VASP's_error_percent": {"HSE06": 3, "r²SCAN": 15, "PBEsol": 6}}, "with pure p spin": {"all_electron_a_in_HSE06_MHz": -58.8, "VASP's_error_percent": {"HSE06": 5, "r²SCAN": 69, "PBEsol": 19}}, "VASP's_error_in_b_in_HSE06_percent": 2}}, "¹⁴N": {"I": "1", "γ/2π_MHz/T": 3.078, "Q_barn": 0.02044, "natural_abundance_percent": 99.632, "tests_on_radicals": {"with s-like spin": {"all_electron_a_in_HSE06_MHz": 127, "VASP's_error_percent": {"HSE06": 2, "r²SCAN": 13, "PBEsol": 5}}, "with pure p spin": {"all_electron_a_in_HSE06_MHz": 26.2, "VASP's_error_percent": {"HSE06": 6, "r²SCAN": 67, "PBEsol": 22}}, "VASP's_error_in_b_in_HSE06_percent": 3}}, "⁶⁹Ga": {"I": "3/2", "γ/2π_MHz/T": 10.248, "Q_barn": 0.171, "natural_abundance_percent": 60.108, "tests_on_radicals": {"with s-like spin": {"all_electron_a_in_HSE06_MHz": 1783, "VASP's_error_percent": {"HSE06": -1, "r²SCAN": -3, "PBEsol": 0}}, "with pure p spin": {"all_electron_a_in_HSE06_MHz": -310, "VASP's_error_percent": {"HSE06": 22, "r²SCAN": 31, "PBEsol": 5}}, "VASP's_error_in_b_in_HSE06_percent": -2}}}, "about_the_shells": "No symmetry was imposed on the runs. The approximate point group has those of the crystal's operations that keep the nearby atoms within 0.07 Å (0.2 Å in a flexible network, if its bonds match), and the main spins and their couplings within 15%, in HSE06 or on a mesh if one was run. Spins and tensors are averaged over it, since the supercell and its k-point often have less symmetry than the defect. Where they split like nuclei by more than that, the group found is too low. A shell is the nuclei of one element that lie about as far from the defect's middle and whose principal values match within about 5% of the largest, by symmetry or by chance. Its values are their mean, and its place, neighbours and axis are those of one of them. Only the defect's own atoms, those with the most spin and the most strongly coupled are given, and none that lies nearly as close to the defect's image in the next cell. The values are for one frozen structure, whose spin can be gathered on fewer atoms than ESR finds. A real centre that hops or tunnels between like distortions shows their average, and one on another of the host's sites may differ.", "approximate_point_group": "Cs", "shells": [{"nucleus": "¹⁷O", "count": 1, "role": "the defect's own", "place_Å": "-0.88 -0.51 -0.35", "from_the_nearest_atom_with_the_most_spin_Å": 3.57, "neighbours": "3 Ga at 1.91 to 1.92 Å", "spin_on_each_atom": {"HSE06": 0.014, "DD-PBE0": 0.016, "r²SCAN": 0.019, "PBEsol": 0.024, "PBEsol on the mesh": 0.026}, "spin_in_its_sphere_in_HSE06": {"p": 0.011}, "isotropic_a_MHz": {"HSE06": -0.91, "DD-PBE0": -0.84, "r²SCAN": -1.26, "PBEsol": -0.17, "PBEsol on the mesh": -0.81}, "core's_part_of_a_in_HSE06_MHz": 0.6, "axial_b_MHz": {"HSE06": -0.69, "DD-PBE0": -0.77, "r²SCAN": -0.99, "PBEsol": -1.15, "PBEsol on the mesh": -1.26}, "principal_values_in_HSE06_MHz": [-2.28, -0.26, -0.17], "axis_of_b_in_HSE06": "0.82 0.47 0.33", "quadrupole_coupling_eQVzz/h_MHz": {"HSE06": 5.13, "DD-PBE0": 5.1, "r²SCAN": 4.87, "PBEsol": 4.98, "PBEsol on the mesh": 4.94}, "η_in_HSE06": 0.02}, {"nucleus": "¹⁴N", "count": 3, "role": "the one with the most spin in HSE06", "place_Å": "2.70 -0.53 -0.37", "neighbours": "3 Ga at 1.93 to 1.94 Å", "spin_on_each_atom": {"HSE06": 0.879, "DD-PBE0": 0.861, "r²SCAN": 0.848, "PBEsol": 0.703, "PBEsol on the mesh": 0.741}, "spin_in_its_sphere_in_HSE06": {"s": 0.023, "p": 0.55}, "isotropic_a_MHz": {"HSE06": 11.2, "DD-PBE0": 10.3, "r²SCAN": 19.9, "PBEsol": 7.73, "PBEsol on the mesh": 8.03}, "core's_part_of_a_in_HSE06_MHz": -13.3, "axial_b_MHz": {"HSE06": 13.1, "DD-PBE0": 12.9, "r²SCAN": 12.8, "PBEsol": 10.3, "PBEsol on the mesh": 10.9}, "principal_values_in_HSE06_MHz": [37.4, -1.88, -1.82], "axis_of_b_in_HSE06": "0.83 -0.47 -0.31", "quadrupole_coupling_eQVzz/h_MHz": {"HSE06": 4.5, "DD-PBE0": 4.37, "r²SCAN": 4.2, "PBEsol": 2.87, "PBEsol on the mesh": 3.25}, "η_in_HSE06": 0.02}, {"nucleus": "⁶⁹Ga", "count": 2, "place_Å": "4.12 0.55 0.38", "from_the_nearest_atom_with_the_most_spin_Å": 1.93, "neighbours": "4 N at 1.93 to 1.94 Å", "spin_on_each_atom": {"HSE06": -0.004, "DD-PBE0": -0.004, "r²SCAN": -0.006, "PBEsol": -0.001, "PBEsol on the mesh": 0.0}, "spin_in_its_sphere_in_HSE06": {"s": -0.006, "p": -0.011, "d": 0.01}, "isotropic_a_MHz": {"HSE06": -35.5, "DD-PBE0": -34.4, "r²SCAN": -37.2, "PBEsol": -31.1, "PBEsol on the mesh": -31.6}, "axial_b_MHz": {"HSE06": -0.36, "DD-PBE0": -0.44, "r²SCAN": -0.34, "PBEsol": -0.77, "PBEsol on the mesh": -0.77}, "principal_values_in_HSE06_MHz": [-36.2, -35.2, -35.0], "axis_of_b_in_HSE06": "0.08 -0.50 0.86", "quadrupole_coupling_eQVzz/h_MHz": {"HSE06": 11.0, "DD-PBE0": 10.9, "r²SCAN": 10.6, "PBEsol": 9.97, "PBEsol on the mesh": 10.3}, "η_in_HSE06": 0.35}, {"nucleus": "⁶⁹Ga", "count": 2, "place_Å": "-0.75 3.29 0.37", "from_the_nearest_atom_with_the_most_spin_Å": 1.93, "neighbours": "4 N at 1.93 to 1.94 Å", "spin_on_each_atom": {"HSE06": -0.004, "DD-PBE0": -0.004, "r²SCAN": -0.006, "PBEsol": -0.001, "PBEsol on the mesh": -0.001}, "spin_in_its_sphere_in_HSE06": {"s": -0.006, "p": -0.011, "d": 0.01}, "isotropic_a_MHz": {"HSE06": -35.3, "DD-PBE0": -34.1, "r²SCAN": -37.0, "PBEsol": -30.8, "PBEsol on the mesh": -31.1}, "axial_b_MHz": {"HSE06": -0.34, "DD-PBE0": -0.41, "r²SCAN": -0.33, "PBEsol": -0.62, "PBEsol on the mesh": -0.63}, "principal_values_in_HSE06_MHz": [-36.0, -35.1, -34.8], "axis_of_b_in_HSE06": "0.30 0.42 0.86", "quadrupole_coupling_eQVzz/h_MHz": {"HSE06": 10.3, "DD-PBE0": 10.2, "r²SCAN": 9.77, "PBEsol": 8.93, "PBEsol on the mesh": 9.4}, "η_in_HSE06": 0.34}, {"nucleus": "⁶⁹Ga", "count": 2, "place_Å": "2.53 -0.44 2.96", "from_the_nearest_atom_with_the_most_spin_Å": 1.94, "neighbours": "4 N at 1.93 to 1.95 Å", "spin_on_each_atom": {"HSE06": -0.005, "DD-PBE0": -0.004, "r²SCAN": -0.006, "PBEsol": -0.001, "PBEsol on the mesh": -0.001}, "spin_in_its_sphere_in_HSE06": {"s": -0.006, "p": -0.011, "d": 0.009}, "isotropic_a_MHz": {"HSE06": -33.9, "DD-PBE0": -32.7, "r²SCAN": -35.3, "PBEsol": -29.2, "PBEsol on the mesh": -29.7}, "axial_b_MHz": {"HSE06": 0.33, "DD-PBE0": 0.34, "r²SCAN": 0.46, "PBEsol": 0.56, "PBEsol on the mesh": 0.66}, "principal_values_in_HSE06_MHz": [-34.6, -33.9, -33.3], "quadrupole_coupling_eQVzz/h_MHz": {"HSE06": 12.4, "DD-PBE0": 12.2, "r²SCAN": 11.9, "PBEsol": 11.1, "PBEsol on the mesh": 11.5}, "η_in_HSE06": 0.08}, {"nucleus": "⁶⁹Ga", "count": 2, "place_Å": "2.48 -0.41 -2.29", "from_the_nearest_atom_with_the_most_spin_Å": 1.94, "neighbours": "4 N at 1.93 to 1.94 Å", "spin_on_each_atom": {"HSE06": -0.002, "DD-PBE0": -0.002, "r²SCAN": -0.004, "PBEsol": 0.001, "PBEsol on the mesh": 0.001}, "spin_in_its_sphere_in_HSE06": {"s": -0.006, "p": -0.011, "d": 0.01}, "isotropic_a_MHz": {"HSE06": -32.8, "DD-PBE0": -31.8, "r²SCAN": -35.0, "PBEsol": -29.4, "PBEsol on the mesh": -29.9}, "axial_b_MHz": {"HSE06": 1.06, "DD-PBE0": 1.07, "r²SCAN": 1.04, "PBEsol": 1.07, "PBEsol on the mesh": 1.1}, "principal_values_in_HSE06_MHz": [-34.3, -33.3, -30.6], "axis_of_b_in_HSE06": "0.70 -0.42 0.58", "quadrupole_coupling_eQVzz/h_MHz": {"HSE06": 10.8, "DD-PBE0": 10.4, "r²SCAN": 9.59, "PBEsol": 7.29, "PBEsol on the mesh": 7.86}, "η_in_HSE06": 0.1}, {"nucleus": "⁶⁹Ga", "count": 1, "place_Å": "-0.75 -0.43 2.96", "from_the_nearest_atom_with_the_most_spin_Å": 1.93, "neighbours": "4 N at 1.93 to 1.95 Å", "spin_on_each_atom": {"HSE06": -0.005, "DD-PBE0": -0.004, "r²SCAN": -0.006, "PBEsol": -0.001, "PBEsol on the mesh": -0.001}, "spin_in_its_sphere_in_HSE06": {"s": -0.006, "p": -0.012, "d": 0.009}, "isotropic_a_MHz": {"HSE06": -33.5, "DD-PBE0": -32.2, "r²SCAN": -34.7, "PBEsol": -29.0, "PBEsol on the mesh": -29.6}, "axial_b_MHz": {"HSE06": 0.25, "DD-PBE0": 0.28, "r²SCAN": 0.41, "PBEsol": 0.6, "PBEsol on the mesh": 0.66}, "principal_values_in_HSE06_MHz": [-33.9, -33.6, -33.0], "axis_of_b_in_HSE06": "0.16 0.09 0.98", "quadrupole_coupling_eQVzz/h_MHz": {"HSE06": 12.0, "DD-PBE0": 11.8, "r²SCAN": 11.4, "PBEsol": 10.4, "PBEsol on the mesh": 10.9}, "η_in_HSE06": 0.15}, {"nucleus": "¹⁴N", "count": 2, "place_Å": "5.67 -0.41 -0.29", "from_the_nearest_atom_with_the_most_spin_Å": 2.98, "neighbours": "4 Ga at 1.94 to 1.96 Å", "spin_on_each_atom": {"HSE06": 0.043, "DD-PBE0": 0.047, "r²SCAN": 0.051, "PBEsol": 0.067, "PBEsol on the mesh": 0.063}, "spin_in_its_sphere_in_HSE06": {"s": 0.002, "p": 0.032}, "isotropic_a_MHz": {"HSE06": 1.67, "DD-PBE0": 1.56, "r²SCAN": 2.01, "PBEsol": 1.31, "PBEsol on the mesh": 1.27}, "core's_part_of_a_in_HSE06_MHz": -0.78, "axial_b_MHz": {"HSE06": 0.82, "DD-PBE0": 0.88, "r²SCAN": 0.96, "PBEsol": 1.11, "PBEsol on the mesh": 1.08}, "principal_values_in_HSE06_MHz": [3.31, 0.85, 0.84], "axis_of_b_in_HSE06": "0.99 -0.10 -0.05", "quadrupole_coupling_eQVzz/h_MHz": {"HSE06": 0.13, "DD-PBE0": 0.15, "r²SCAN": 0.17, "PBEsol": 0.23, "PBEsol on the mesh": 0.24}, "η_in_HSE06": 0.77}], "agreement_between_methods": {"about": "Each is against HSE06. The overlap is 1 − Σ|s − s′|/Σ(|s| + |s′|) over all atoms, and is 1 where their spins are the same. The counts and the mean are over the shells above that have a principal value of 5 MHz or more in HSE06, and the mean is of the changes' sizes, in the principal value whose axis lies nearest to that of HSE06's largest.", "DD-PBE0": {"overlap_of_the_atoms'_spins": 0.98, "shells_with_the_same_sign_of_a": "6 of 6", "same_strongest_shell": true, "mean_change_in_the_largest_principal_value_percent": 3}, "r²SCAN": {"overlap_of_the_atoms'_spins": 0.96, "shells_with_the_same_sign_of_a": "6 of 6", "same_strongest_shell": true, "mean_change_in_the_largest_principal_value_percent": 8}, "PBEsol": {"overlap_of_the_atoms'_spins": 0.83, "shells_with_the_same_sign_of_a": "6 of 6", "same_strongest_shell": false, "mean_change_in_the_largest_principal_value_percent": 13}}, "host_crystal": {"space_group": "P6_3mc", "primitive_cell_Å": ["3.1839 0.0000 0.0000", "-1.5920 2.7574 0.0000", "0.0000 0.0000 5.1846"], "supercell_matrix": [[3, -1, 1], [-2, -3, 2], [1, -2, -2]], "nearest_image_Å": 12.6}, "run_times": ["a rough start in PBEsol or PBEsol+U, an HSE06 relaxation, and the couplings in HSE06 and then in the three other methods, and in PBEsol on a mesh, in VASP (155 atoms): 7,216 s on 32 vCPUs (AMD EPYC).", "a rough start in PBEsol or PBEsol+U and an HSE06 relaxation of the other state, in VASP (155 atoms): 1,365 s on 32 vCPUs (AMD EPYC)."]}